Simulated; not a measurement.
{"series": "The ions of Hf(NMe2)₃₋ₙ(OiPr)ₙ, in the gas", "what_changes": "the number of NMe2 ligands that OiPr replaces, n", "about": "These values are gathered from the members' own records, and the series may have further members that aren't given here. A pair of members is compared in the methods that have both. The methods disagree on it if two put it in opposite orders, each by more than any stated margin, and it's otherwise too close to tell if one is within that margin. Signs are counted likewise. A percentage is null where the mean size is within the margin. Agreement between methods doesn't show that they're right.", "quantities": [{"quantity": "the vertical ionisation energy, in eV", "methods_and_checks": ["Single points in PySCF, in a triple-zeta basis with diffuse functions (quadruple zeta for CCSD(T)), on ωB97X-D3(BJ) structures, with a shared spin–orbit shift and, unless the value is vertical, zero-point energy. A member may never have been made. The check that follows covers only the members that are marked as within it. On 24 measured vertical ionisation energies of transition metals' compounds (d⁰ and d¹⁰ halides and oxides, metallocenes and two carbonyls), ωB97M-V is off by a mean of 0.22 eV (2.3%), which passes the limit of 5% that was set beforehand, as do its trends."], "members": [{"member": "Hf(NMe2)3", "ωB97M-V": 5.41, "PBE0-D3(BJ)": 5.42, "r²SCAN-D4": 5.45, "B2GP-PLYP-D3(BJ)": 5.33}, {"member": "Hf(NMe2)2(OiPr)", "ωB97M-V": 5.63, "PBE0-D3(BJ)": 5.65, "r²SCAN-D4": 5.73, "B2GP-PLYP-D3(BJ)": 5.56}, {"member": "Hf(OiPr)3", "ωB97M-V": 6.01, "PBE0-D3(BJ)": 6.05, "r²SCAN-D4": 6.12, "B2GP-PLYP-D3(BJ)": 5.95}], "agreement": {"margin": 0.05, "all methods": {"on_each_member's_sign": {"agree": 3, "disagree": 0}, "on_each_pair's_order": {"agree": 3, "disagree": 0}}, "PBE0-D3(BJ) against ωB97M-V": {"on_each_member's_sign": {"agree": 3, "disagree": 0}, "on_each_pair's_order": {"agree": 3, "disagree": 0}, "mean_difference": 0.0233, "mean_absolute_difference_as_percent_of_the_mean_size": 0.4, "mean_absolute_difference_in_changes_between_members_as_percent_of_their_mean_size": 5.0}, "r²SCAN-D4 against ωB97M-V": {"on_each_member's_sign": {"agree": 3, "disagree": 0}, "on_each_pair's_order": {"agree": 3, "disagree": 0}, "mean_difference": 0.0833, "mean_absolute_difference_as_percent_of_the_mean_size": 1.5, "mean_absolute_difference_in_changes_between_members_as_percent_of_their_mean_size": 11.7}, "B2GP-PLYP-D3(BJ) against ωB97M-V": {"on_each_member's_sign": {"agree": 3, "disagree": 0}, "on_each_pair's_order": {"agree": 3, "disagree": 0}, "mean_difference": -0.07, "mean_absolute_difference_as_percent_of_the_mean_size": 1.2, "mean_absolute_difference_in_changes_between_members_as_percent_of_their_mean_size": 3.3}}}, {"quantity": "the adiabatic ionisation energy, in eV", "methods_and_checks": ["Single points in PySCF, in a triple-zeta basis with diffuse functions (quadruple zeta for CCSD(T)), on ωB97X-D3(BJ) structures, with a shared spin–orbit shift and, unless the value is vertical, zero-point energy. A member may never have been made. Each ion has the lowest form that any start reached. Other isomers weren't searched for, and may lie lower. The check that follows covers only the members that are marked as within it. On 23 measured adiabatic ionisation energies of transition metals' compounds (small oxides, carbonyls, Cp compounds and three monofluorides), ωB97M-V is off by a mean of 0.22 eV (2.9%), which passes the limit of 5% that was set beforehand, as do its trends."], "members": [{"member": "Hf(NMe2)3", "ωB97M-V": 5.23, "PBE0-D3(BJ)": 5.24, "r²SCAN-D4": 5.25, "B2GP-PLYP-D3(BJ)": 5.17}, {"member": "Hf(NMe2)2(OiPr)", "ωB97M-V": 5.38, "PBE0-D3(BJ)": 5.39, "r²SCAN-D4": 5.4, "B2GP-PLYP-D3(BJ)": 5.31}, {"member": "Hf(OiPr)3", "ωB97M-V": 5.66, "PBE0-D3(BJ)": 5.67, "r²SCAN-D4": 5.7, "B2GP-PLYP-D3(BJ)": 5.62}], "agreement": {"margin": 0.05, "all methods": {"on_each_member's_sign": {"agree": 3, "disagree": 0}, "on_each_pair's_order": {"agree": 3, "disagree": 0}}, "PBE0-D3(BJ) against ωB97M-V": {"on_each_member's_sign": {"agree": 3, "disagree": 0}, "on_each_pair's_order": {"agree": 3, "disagree": 0}, "mean_difference": 0.01, "mean_absolute_difference_as_percent_of_the_mean_size": 0.2, "mean_absolute_difference_in_changes_between_members_as_percent_of_their_mean_size": 0.0}, "r²SCAN-D4 against ωB97M-V": {"on_each_member's_sign": {"agree": 3, "disagree": 0}, "on_each_pair's_order": {"agree": 3, "disagree": 0}, "mean_difference": 0.0267, "mean_absolute_difference_as_percent_of_the_mean_size": 0.5, "mean_absolute_difference_in_changes_between_members_as_percent_of_their_mean_size": 4.7}, "B2GP-PLYP-D3(BJ) against ωB97M-V": {"on_each_member's_sign": {"agree": 3, "disagree": 0}, "on_each_pair's_order": {"agree": 3, "disagree": 0}, "mean_difference": -0.0567, "mean_absolute_difference_as_percent_of_the_mean_size": 1.0, "mean_absolute_difference_in_changes_between_members_as_percent_of_their_mean_size": 7.0}}}, {"quantity": "the adiabatic electron affinity, in eV", "methods_and_checks": ["Single points in PySCF, in a triple-zeta basis with diffuse functions (quadruple zeta for CCSD(T)), on ωB97X-D3(BJ) structures, with a shared spin–orbit shift and, unless the value is vertical, zero-point energy. A member may never have been made. Each ion has the lowest form that any start reached. Other isomers weren't searched for, and may lie lower. The check that follows covers only the members that are marked as within it. On 36 measured adiabatic electron affinities of transition metals' compounds (mostly oxides and carbonyls, with only two halides), ωB97M-V is off by a mean of 0.20 eV (9.8%), which passes the limit of 12% that was set beforehand, as do its trends."], "members": [{"member": "Hf(NMe2)3", "note": "Hf(NMe2)3⁻ holds its electron so weakly that more diffuse functions might bind it markedly more.", "ωB97M-V": 0.11, "PBE0-D3(BJ)": 0.1, "r²SCAN-D4": 0.08, "B2GP-PLYP-D3(BJ)": 0.21}, {"member": "Hf(NMe2)2(OiPr)", "ωB97M-V": 0.2, "PBE0-D3(BJ)": 0.11, "r²SCAN-D4": 0.08, "B2GP-PLYP-D3(BJ)": 0.23}, {"member": "Hf(OiPr)3", "ωB97M-V": 0.34, "PBE0-D3(BJ)": 0.27, "r²SCAN-D4": 0.23, "B2GP-PLYP-D3(BJ)": 0.35}], "agreement": {"margin": 0.05, "all methods": {"on_each_member's_sign": {"agree": 3, "disagree": 0}, "on_each_pair's_order": {"agree": 2, "disagree": 0, "too_close_to_tell": 1}}, "PBE0-D3(BJ) against ωB97M-V": {"on_each_member's_sign": {"agree": 3, "disagree": 0}, "on_each_pair's_order": {"agree": 2, "disagree": 0, "too_close_to_tell": 1}, "mean_difference": -0.0567, "mean_absolute_difference_as_percent_of_the_mean_size": 26.2, "mean_absolute_difference_in_changes_between_members_as_percent_of_their_mean_size": 34.8}, "r²SCAN-D4 against ωB97M-V": {"on_each_member's_sign": {"agree": 3, "disagree": 0}, "on_each_pair's_order": {"agree": 2, "disagree": 0, "too_close_to_tell": 1}, "mean_difference": -0.0867, "mean_absolute_difference_as_percent_of_the_mean_size": 40.0, "mean_absolute_difference_in_changes_between_members_as_percent_of_their_mean_size": 39.1}, "B2GP-PLYP-D3(BJ) against ωB97M-V": {"on_each_member's_sign": {"agree": 3, "disagree": 0}, "on_each_pair's_order": {"agree": 2, "disagree": 0, "too_close_to_tell": 1}, "mean_difference": 0.0467, "mean_absolute_difference_as_percent_of_the_mean_size": 21.5, "mean_absolute_difference_in_changes_between_members_as_percent_of_their_mean_size": 39.1}}}, {"quantity": "the peak of the total cross section for ionisation by electrons, in Å²", "methods_and_checks": ["The binary-encounter-Bethe (BEB) model, on PySCF's Hartree–Fock orbitals with its threshold moved to DFT's ionisation energy, or on G₀W₀'s levels from ωB97X-D3(BJ). Both have core potentials beyond Ne. On 1 measured peak cross section of a transition metal's compound, BEB on Hartree–Fock's levels is off by 0.30 Å² (2.0%), but that is too few to judge."], "members": [{"member": "Hf(NMe2)3", "BEB on Hartree–Fock's levels": 28.1, "BEB on G₀W₀'s levels": 32.3}, {"member": "Hf(NMe2)2(OiPr)", "BEB on Hartree–Fock's levels": 29.5, "BEB on G₀W₀'s levels": 34.0}, {"member": "Hf(OiPr)3", "BEB on Hartree–Fock's levels": 32.2, "BEB on G₀W₀'s levels": 37.2}], "agreement": {"BEB on G₀W₀'s levels against BEB on Hartree–Fock's levels": {"on_each_member's_sign": {"agree": 3, "disagree": 0}, "on_each_pair's_order": {"agree": 3, "disagree": 0}, "mean_difference": 4.57, "mean_absolute_difference_as_percent_of_the_mean_size": 15.3, "mean_absolute_difference_in_changes_between_members_as_percent_of_their_mean_size": 19.5}}}, {"quantity": "the mean static electronic polarisability, in Å³", "methods_and_checks": ["ωB97M-V without its VV10 term, in PySCF, with all electrons in x2c-TZVPPall and diffuse functions. The polarisability is the electronic part alone, from the dipole in small static fields. The check that follows covers only the members that are marked as within it. On 16 measured polarisabilities (of hydrides, halides, three metallocenes and OsO4), ωB97M-V is off by a mean of 0.31 Å³ (3.6%), which passes the limit of 6% that was set beforehand, as do its trends."], "members": [{"member": "Hf(NMe2)3", "ωB97M-V": 24.3}, {"member": "Hf(NMe2)2(OiPr)", "ωB97M-V": 25.0}, {"member": "Hf(OiPr)3", "ωB97M-V": 26.8}]}]}